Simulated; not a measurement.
{"property": "adsorption energy", "adsorbate": "Ru(chd)(CO)3", "adsorbate_name": "tricarbonyl(1,3-cyclohexadiene)ruthenium", "adsorbate_formula": "C9H8O3Ru", "surface": "bare monoclinic WO₃(001)", "series": ["Adsorption of compounds of Ru on bare monoclinic WO₃(001), changing the ligands", "Adsorption of Ru(chd)(CO)3 on bare oxides, changing the oxide"], "definition": "The energy of the slab with one adsorbate, less those of the relaxed clean slab and the free adsorbate, so that a negative one means binding. It has no zero-point, thermal or spin–orbit term.", "method": "Plane-wave PAW DFT, with a dipole correction and Gaussian smearing of 0.01 eV, extrapolated to none. r²SCAN+rVV10 relaxed the slabs at a cutoff of 570 eV with a shifted 2×2 mesh. rev-vdW-DF2, RPBE-D3, HSE06-D3 and ωB97M-V are self-consistent single points on those structures, at 510 eV (570 for ωB97M-V). D3 is the dftd3 library's, with zero damping for RPBE and Becke–Johnson damping for HSE06. The free adsorbate is in a box, at Γ, relaxed from a conformer that the learned potential OrbMol chose. The DFT code's cutoffs are the middle of a smooth edge, and its single points have its search for lower electronic states. The slab's runs have no spin, and that with the adsorbate was tested for a magnetic state.", "slab": "The slab was cut from the bulk crystal, with 4 layers of octahedra, of which the lowest 2 are held. Half of the outer W keep their upright O. Its back is bare and relaxed. Its cell has 96 O and 32 W, and one adsorbate on one side, which is 0.92 per nm².", "search": "The learned potential PET-MAD with D3 and another learned potential proposed poses from 240 starts and 48 further moves. DFT took a few steps in 14 trials, and went on to relax 4. The search was for the whole molecule, and didn't look for its reactions, whose products may lie much lower. A further search with PET-MAD, from 80 more starts, let the molecule's ligands slip on its metal, and DFT's trials include its best whole poses. Starts were put in contact, so a barrier may lie between the gas and a structure here.", "known_errors": "Against 25 measured energies of small molecules on bare MgO, TiO₂ and ZnO, r²SCAN+rVV10 passed our check. It missed them by 0.12 eV on average (20% of their mean), always binding too strongly, and changes between like cases by 0.08 eV (23%). The other methods' errors in the energies were 9% in rev-vdW-DF2, 17% in RPBE-D3, 24% in HSE06-D3 and 19% in ωB97M-V. None of those adsorbates had Ru, so this case counts as unchecked. In 76 adsorptions of molecules on silicon and, less often, its oxide and nitride, mostly weak ones, the mean differences from our values corrected to CCSD(T) were 8% (0.05 eV) for r²SCAN+rVV10, 10% for rev-vdW-DF2, 12% for ωB97M-V, 15% for RPBE-D3 and 17% for HSE06-D3. In 70 random cases, two searches that were at least as thorough as this one differed by over 0.05 eV in five (by up to 1.2 eV, or about 50%), and in a sixth only one of them found a minimum with the molecule whole. So a lower structure is missed in a few per cent or more. In 25 cases, 1.3 to 2 times the area moved the energy by 0.02 eV on average (1%), and 0.19 at most. In 27 cases on nine crystalline faces, a slab half as thick again moved it by 0.01 eV on average (1%) and 0.08 at most, but on rutile TiO₂(110) the thickness moved it by up to 0.3 eV (12%).", "notes": ["The crystal's relaxed lattice is up to 2.5% from the measured one (Acta Cryst. B 25, 1420), and the slab's W planes lie 3 to 4% further apart than in that relaxed crystal."], "adsorption_energy_eV": {"r²SCAN+rVV10": -1.0, "rev-vdW-DF2": -0.71, "RPBE-D3": -0.68, "HSE06-D3": -0.97, "ωB97M-V": -0.96}, "agreement": "The 5 functionals agree on the sign. They span 0.32 eV, or 32% of r²SCAN+rVV10's value.", "log10_of_the_desorption_rate_per_s": {"about": "Only an estimate, which takes the binding energy for the barrier. Its prefactor of 1e16 per second is assumed, and could be off by two or three powers of ten. Each 0.1 eV of error in the energy is about another, and r²SCAN+rVV10 mostly binds too strongly, so the true rate is probably higher, and may lie outside the range. A reaction may come first.", "150 °C": {"r²SCAN+rVV10": 4, "range_over_the_functionals": [4, 8]}, "300 °C": {"r²SCAN+rVV10": 7, "range_over_the_functionals": [7, 10]}}, "in_r²SCAN+rVV10": {"geometry": {"about": "A bond here is a distance within 0.4 Å of the sum of two covalent radii, or 0.3 Å with H.", "binding": "1 of its O is bonded to 1 W of the surface.", "bonds_to_the_surface": {"adsorbate O (which had bonds to 1 C) to surface W (which had bonds to 5 O)": {"ang": [2.62], "bond_index_ICOBI": [0.1]}}, "height_of_its_lowest_O_over_the_outermost_O_ang": 0.27, "its_most_changed_bonds_free_and_adsorbed_ang": {"Ru–C": [[1.914, 1.896], [1.907, 1.917], [2.223, 2.228], [1.914, 1.909]], "C–O": [[1.146, 1.158], [1.146, 1.155], [1.146, 1.143]]}, "largest_move_in_the_slab_but_for_H_ang": {"O": 0.1}, "shortest_distance_to_its_periodic_images_ang": 5.23}, "parts_of_the_energy_eV": {"straining_the_slab": 0.1, "straining_the_adsorbate": 0.03, "between_its_periodic_images_without_the_slab": -0.01, "joining_the_two_in_those_shapes": -1.12}, "rVV10's_term_within_the_whole_eV": -0.52, "bader_charges_e": {"net_on_the_adsorbate's_atoms": 0.05, "at_its_closest_bonds_before_and_after": {"adsorbate O (which had bonds to 1 C)": [-1.19, -1.23], "surface W (which had bonds to 5 O)": [3.13, 3.15]}}, "dipole_of_the_free_adsorbate_debye": 3.11, "shift_of_the_vacuum_level_on_adsorption_eV": -1.15, "other_relaxed_structures": [{"binding": "No atom of it is within bonding distance of the surface, and it has no ordinary hydrogen bond.", "energy_from_the_same_zero_eV": -0.82}], "structure": {"about": "In Å, from the slab's nearest atom, with z along the outward normal.", "cell_ang": [[10.416, 0.0, 0.0], [-0.042, 10.416, 0.0], [0.0, 0.0, 37.0]], "adsorbate": ["Ru 0.26 2.80 2.24", "C 1.08 2.16 5.15", "C -0.45 2.21 5.19", "C -1.04 1.94 3.82", "C -0.49 0.89 3.01", "C 0.92 0.84 2.97", "C 1.58 1.85 3.76", "H 1.45 1.39 5.84", "H 1.51 3.10 5.49", "H -0.85 1.48 5.90", "H -0.80 3.19 5.54", "H -2.11 2.10 3.74", "H -1.09 0.26 2.36", "H 1.44 0.17 2.30", "H 2.65 1.93 3.62", "C 0.30 4.57 2.97", "O 0.33 5.60 3.47", "C -1.18 3.06 1.02", "O -2.12 3.21 0.36", "C 1.68 2.99 1.00", "O 2.61 3.09 0.31"], "nearest_atoms_of_the_slab": ["O 0.00 0.00 0.00", "W 2.50 3.05 -2.31", "W -2.55 2.92 -2.31", "O 1.15 1.84 -1.70", "O 1.41 4.46 -1.79", "O -1.49 1.50 -1.79", "O -1.17 4.13 -2.17", "O -0.33 5.63 0.02", "O 3.99 4.15 -2.15", "O 3.69 1.57 -2.08", "O -4.06 1.89 -1.67", "O -3.75 4.40 -2.06", "O 5.18 5.27 0.08", "O 4.90 0.37 0.07", "W -0.08 5.69 -1.65"]}}, "orbital_levels_from_the_vacuum_eV": {"about": "A thin slab's edges differ from a thick crystal's, and may be those of either face. An empty level within 1.2 eV of the vacuum is left out.", "r²SCAN+rVV10": {"clean_slab_over_the_whole_zone": {"highest_filled": -8.24, "lowest_empty": -6.9}, "free_adsorbate": {"highest_filled": -5.76, "lowest_empty": -1.55}, "clean_slab_on_the_mesh": {"highest_filled": -8.37, "lowest_empty": -6.31}, "with_the_adsorbate_on_the_mesh": {"highest_filled": -5.65, "lowest_empty": -5.17, "shares_of_those_on_the_adsorbate": [0.98, 0.0]}}, "HSE06": {"clean_slab_over_the_whole_zone": {"highest_filled": -8.99, "lowest_empty": -6.78}, "free_adsorbate": {"highest_filled": -6.18}, "clean_slab_on_the_mesh": {"highest_filled": -9.12, "lowest_empty": -6.17}, "with_the_adsorbate_on_the_mesh": {"highest_filled": -6.08, "lowest_empty": -5.11, "shares_of_those_on_the_adsorbate": [0.98, 0.0]}}}, "runs_below": "They are those on the slab with its adsorbate, and any that ran out of memory. The references' had like inputs, and are left out with their warnings. The first steps were stopped after six on purpose, which the DFT code can call a failure.", "run_times": ["relaxations with a learned potential, and not DFT (149 atoms): 34 s on one shared H100.", "search for poses with the learned potential PET-MAD-S 1.6.0 and D3, 2 runs (149 atoms): 1,720 to 1,916 s each on 16 vCPUs (AMD EPYC).", "r²SCAN+rVV10 first steps from several poses in the DFT code, 4 runs (149 atoms): 707 to 3,374 s each on 8 vCPUs (AMD EPYC, Intel Xeon).", "r²SCAN+rVV10 relaxation, 4 runs (149 atoms): 358 to 2,563 s each on 8 vCPUs (AMD EPYC, Intel Xeon).", "r²SCAN+rVV10 single point, 3 runs (149 atoms): 867 to 3,181 s each on 16 vCPUs (AMD EPYC, Intel Xeon).", "rev-vdW-DF2 and RPBE single points (149 atoms): 188 s on 8 vCPUs (Intel Xeon).", "HSE06 single point (149 atoms): 1,591 s on 16 vCPUs (AMD EPYC).", "run in the DFT code that needed more memory: 2,296 s on 16 vCPUs (AMD EPYC).", "ωB97M-V single point (149 atoms): 4,602 s on 32 vCPUs (Intel Xeon)."]}